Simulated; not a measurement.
{"series": "recombinative desorption, as the site changes (reaction: Cl* + H* → HCl(g); crystal: Si₀.₅Ge₀.₅; face: (001)-2×1; cover of the other sites: H; site's atoms: Ge and Ge; strain: that of growth on Si)", "what_changes": "the site", "about": "These values are gathered from the members' own records, and the series may have further members that aren't given here. A pair of members is compared in the methods that have both. The methods disagree on it if two put it in opposite orders, each by more than any stated margin, and it's otherwise too close to tell if one is within that margin. Signs are counted likewise. A percentage is null where the mean size is within the margin. Agreement between methods doesn't show that they're right.", "quantities": [{"quantity": "the largest rise on the whole way from the reactants to the products, any desorption included, in eV", "methods_and_checks": [{"for": ["at neighbouring atoms of two dimers in one row (Ge–Cl and Ge–H)"], "about": "Plane-wave PAW DFT on slabs in the DFT code, with no zero-point terms. A learned potential proposed the structures, r²SCAN+rVV10 converged them, and any other method is a single point on those. This sort of step missed our check against measurements. Against 6 measured barriers to the desorption of H₂ from Si, Ge and diamond, and of HCl and HBr from Ge, with zero-point terms added and the lowest of our mechanisms for each, r²SCAN+rVV10 was off by 0.33 eV on average (15% of their mean size), and too high in 4. On the same structures the error was 0.34 eV (15%) in HSE06-D3(BJ), 0.43 eV (19%) in rev-vdW-DF2, 0.49 eV (21%) in RPBE. Of 8 differences over 0.3 eV between those cases, r²SCAN+rVV10 had the right sign in 8, and was off by 0.63 eV (39%) on average. Most of the references rest on desorption peaks with an assumed prefactor, and are uncertain by about 15%. The largest misses, on diamond, are each for one mechanism. RPBE has no dispersion term, so can put a state that dispersion binds, as it does a large adsorbed molecule, far too high. The methods' agreement is therefore also counted without it."}, {"for": ["at the two atoms of one dimer (Ge–Cl and Ge–H)"], "about": "Plane-wave PAW DFT on slabs in the DFT code, with no zero-point terms. A learned potential proposed the structures, r²SCAN+rVV10 converged them, and any other method is a single point on those. This sort of step missed our check against measurements. Against 6 measured barriers to the desorption of H₂ from Si, Ge and diamond, and of HCl and HBr from Ge, with zero-point terms added and the lowest of our mechanisms for each, r²SCAN+rVV10 was off by 0.33 eV on average (15% of their mean size), and too high in 4. On the same structures the error was 0.34 eV (15%) in HSE06-D3(BJ), 0.43 eV (19%) in rev-vdW-DF2, 0.49 eV (21%) in RPBE. Of 8 differences over 0.3 eV between those cases, r²SCAN+rVV10 had the right sign in 8, and was off by 0.63 eV (39%) on average. Most of the references rest on desorption peaks with an assumed prefactor, and are uncertain by about 15%. The largest misses, on diamond, are each for one mechanism. RPBE has no dispersion term, so can put a state that dispersion binds, as it does a large adsorbed molecule, far too high. The methods' agreement is therefore also counted without it. A value “on a cluster” is a hybrid's on the slab, corrected to the named method on a cluster that is cut from it, and so isn't independent of that hybrid's."}], "members": [{"member": "at neighbouring atoms of two dimers in one row (Ge–Cl and Ge–H)", "note": "No saddle was found. Its own record lists a doubt.", "r²SCAN+rVV10": 2.44, "HSE06-D3(BJ)": 2.48, "rev-vdW-DF2": 2.27, "RPBE": 2.0}, {"member": "at the two atoms of one dimer (Ge–Cl and Ge–H)", "r²SCAN+rVV10": 2.11, "HSE06-D3(BJ)": 2.08, "rev-vdW-DF2": 1.72, "RPBE": 1.55, "ωB97M-V on a cluster": 2.15}], "agreement": {"margin": 0.03, "all methods but RPBE and ωB97M-V on a cluster": {"on_each_member's_sign": {"agree": 2, "disagree": 0}, "on_each_pair's_order": {"agree": 1, "disagree": 0}}, "all methods": {"on_each_member's_sign": {"agree": 2, "disagree": 0}, "on_each_pair's_order": {"agree": 1, "disagree": 0}}, "HSE06-D3(BJ) against r²SCAN+rVV10": {"on_each_member's_sign": {"agree": 2, "disagree": 0}, "on_each_pair's_order": {"agree": 1, "disagree": 0}, "mean_difference": 0.005, "mean_absolute_difference_as_percent_of_the_mean_size": 1.5, "mean_absolute_difference_in_changes_between_members_as_percent_of_their_mean_size": 21.2}, "rev-vdW-DF2 against r²SCAN+rVV10": {"on_each_member's_sign": {"agree": 2, "disagree": 0}, "on_each_pair's_order": {"agree": 1, "disagree": 0}, "mean_difference": -0.28, "mean_absolute_difference_as_percent_of_the_mean_size": 12.3, "mean_absolute_difference_in_changes_between_members_as_percent_of_their_mean_size": 66.7}, "RPBE against r²SCAN+rVV10": {"on_each_member's_sign": {"agree": 2, "disagree": 0}, "on_each_pair's_order": {"agree": 1, "disagree": 0}, "mean_difference": -0.5, "mean_absolute_difference_as_percent_of_the_mean_size": 22.0, "mean_absolute_difference_in_changes_between_members_as_percent_of_their_mean_size": 36.4}}}, {"quantity": "the reaction energy, in eV", "methods_and_checks": [{"for": ["at neighbouring atoms of two dimers in one row (Ge–Cl and Ge–H)"], "about": "Plane-wave PAW DFT on slabs in the DFT code, with no zero-point terms. A learned potential proposed the structures, r²SCAN+rVV10 converged them, and any other method is a single point on those. This sort of step missed our check against measurements. Against 6 measured barriers to the desorption of H₂ from Si, Ge and diamond, and of HCl and HBr from Ge, with zero-point terms added and the lowest of our mechanisms for each, r²SCAN+rVV10 was off by 0.33 eV on average (15% of their mean size), and too high in 4. On the same structures the error was 0.34 eV (15%) in HSE06-D3(BJ), 0.43 eV (19%) in rev-vdW-DF2, 0.49 eV (21%) in RPBE. Of 8 differences over 0.3 eV between those cases, r²SCAN+rVV10 had the right sign in 8, and was off by 0.63 eV (39%) on average. Most of the references rest on desorption peaks with an assumed prefactor, and are uncertain by about 15%. The largest misses, on diamond, are each for one mechanism. RPBE has no dispersion term, so can put a state that dispersion binds, as it does a large adsorbed molecule, far too high. The methods' agreement is therefore also counted without it."}, {"for": ["at the two atoms of one dimer (Ge–Cl and Ge–H)"], "about": "Plane-wave PAW DFT on slabs in the DFT code, with no zero-point terms. A learned potential proposed the structures, r²SCAN+rVV10 converged them, and any other method is a single point on those. This sort of step missed our check against measurements. Against 6 measured barriers to the desorption of H₂ from Si, Ge and diamond, and of HCl and HBr from Ge, with zero-point terms added and the lowest of our mechanisms for each, r²SCAN+rVV10 was off by 0.33 eV on average (15% of their mean size), and too high in 4. On the same structures the error was 0.34 eV (15%) in HSE06-D3(BJ), 0.43 eV (19%) in rev-vdW-DF2, 0.49 eV (21%) in RPBE. Of 8 differences over 0.3 eV between those cases, r²SCAN+rVV10 had the right sign in 8, and was off by 0.63 eV (39%) on average. Most of the references rest on desorption peaks with an assumed prefactor, and are uncertain by about 15%. The largest misses, on diamond, are each for one mechanism. RPBE has no dispersion term, so can put a state that dispersion binds, as it does a large adsorbed molecule, far too high. The methods' agreement is therefore also counted without it. A value “on a cluster” is a hybrid's on the slab, corrected to the named method on a cluster that is cut from it, and so isn't independent of that hybrid's."}], "members": [{"member": "at neighbouring atoms of two dimers in one row (Ge–Cl and Ge–H)", "note": "Its own record lists a doubt.", "r²SCAN+rVV10": 2.44, "HSE06-D3(BJ)": 2.48, "rev-vdW-DF2": 2.27, "RPBE": 1.96}, {"member": "at the two atoms of one dimer (Ge–Cl and Ge–H)", "r²SCAN+rVV10": 2.11, "HSE06-D3(BJ)": 2.08, "rev-vdW-DF2": 1.72, "RPBE": 1.41, "ωB97M-V on a cluster": 2.15}], "agreement": {"margin": 0.03, "all methods but RPBE and ωB97M-V on a cluster": {"on_each_member's_sign": {"agree": 2, "disagree": 0}, "on_each_pair's_order": {"agree": 1, "disagree": 0}}, "all methods": {"on_each_member's_sign": {"agree": 2, "disagree": 0}, "on_each_pair's_order": {"agree": 1, "disagree": 0}}, "HSE06-D3(BJ) against r²SCAN+rVV10": {"on_each_member's_sign": {"agree": 2, "disagree": 0}, "on_each_pair's_order": {"agree": 1, "disagree": 0}, "mean_difference": 0.005, "mean_absolute_difference_as_percent_of_the_mean_size": 1.5, "mean_absolute_difference_in_changes_between_members_as_percent_of_their_mean_size": 21.2}, "rev-vdW-DF2 against r²SCAN+rVV10": {"on_each_member's_sign": {"agree": 2, "disagree": 0}, "on_each_pair's_order": {"agree": 1, "disagree": 0}, "mean_difference": -0.28, "mean_absolute_difference_as_percent_of_the_mean_size": 12.3, "mean_absolute_difference_in_changes_between_members_as_percent_of_their_mean_size": 66.7}, "RPBE against r²SCAN+rVV10": {"on_each_member's_sign": {"agree": 2, "disagree": 0}, "on_each_pair's_order": {"agree": 1, "disagree": 0}, "mean_difference": -0.59, "mean_absolute_difference_as_percent_of_the_mean_size": 25.9, "mean_absolute_difference_in_changes_between_members_as_percent_of_their_mean_size": 66.7}}}]}